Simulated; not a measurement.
{"formula": "KIO4", "space_group": "I4_1/a", "property": "the electronic and static permittivities, Born charges and optical vibrations at Γ", "method": {"name": "the dielectric response, starting from the crystal as relaxed in LDA", "program": "our DFT code", "run_in": "LDA", "as_run": ["Our DFT code calculated the response to a field and the vibrations at Γ by perturbation theory in LDA, for the relaxed crystal."], "by_quantity": ["birefringence: LDA, of the electrons alone, at long wavelengths; in size", "refractive index: LDA, of the electrons alone, at long wavelengths"], "in_general": "Perturbation theory gives the electronic permittivity and, except in most magnets, the Born charges. Where it can't take the ground state's functional, another stands in. Harmonic vibrations give the ions' part. Against measurements, r²SCAN's electronic permittivity was typically 5% off (HSE06's 2%), at worst 31% high or 66% low, and the top frequency 3%. Across 120 crystals, r²SCAN's static permittivity was typically 4% off below 20, and 21% above. Our DFT code gives the electrons' response and force constants. A repeat uses VASP. Our own scripts take slopes where runs give only forces or Berry phases, impose symmetry and sum rules, find the modes, and apply Gonze and Lee's formulas."}, "notes": ["Our DFT code calculated the response to a field and the vibrations at Γ by perturbation theory in LDA, for the relaxed crystal."], "values": {"electronic_permittivity": 3.1, "static_permittivity": 6.6, "refractive_index": 1.76, "birefringence": 0.053, "lowest_optical_vibration_at_Γ_in_cm⁻¹": 72, "highest_vibration_at_Γ_without_the_longitudinal_shift_in_cm⁻¹": 840, "highest_vibration_at_Γ_with_the_longitudinal_shift_in_cm⁻¹": 868}, "structure": {"origin_choice": 2, "cell": {"a": 5.601, "c": 11.924}, "sites": [["K", "4a", 0, 0.25, 0.125], ["I", "4b", 0, 0.25, 0.625], ["O", "16f", 0.1454, 0.0299, 0.7079]], "relaxed_in": "LDA", "starting_structure": "a calculated one from the Materials Project"}, "notes_on_the_results": {"notes": ["Electronic permittivity ε∞, with the ions held: 3.03 in the plane of a and b and 3.22 along c, with a mean of 3.10. Well below the gap and above the vibrations, the mean gives a refractive index of 1.760, and the birefringence is 0.053, with the higher index for a field along c.", "Born charges in e, as means over directions: K +1.32, I +3.73 (principal values +3.46, +3.46 and +4.27), O −1.26 (principal values −1.80, −1.04 and −0.95).", "Static permittivity, with the ions free and the cell held: 6.69 in the plane of a and b and 6.48 along c, with a mean of 6.62. Of the 3.52 that the ions add to the mean, 1.27 comes from the vibration at 109 cm⁻¹ (kinetic energy 87% O and 13% K), 0.61 from that at 221 cm⁻¹ (87% O and 13% I) and 0.52 from that at 291 cm⁻¹ (83% O and 17% I). The polar vibrations' mean frequency, weighted by what each adds and taken over inverse squares, is 150 cm⁻¹.", "Optical vibrations at Γ, without the longitudinal shift, run from 72 to 840 cm⁻¹, and number 33. The lowest one's kinetic energy is 67% I, 20% O and 13% K, and the highest one's 84% O and 16% I. With the field that a long polar wave brings, the highest frequency in any direction is 868 cm⁻¹."]}, "run_times": {"this_calculation": ["Our DFT code, LDA DFPT Γ-point phonons, permittivity and Born charges with their ground state (12 atoms, 75 k-points, 144-point k-mesh for the field's response in a reduced basis): 82 s on 16 vCPUs (AMD EPYC)."]}}